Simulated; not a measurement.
{"formula": "ZrCo4Ga3", "space_group": "R-3m", "property": "Bader charges", "method": {"name": "r²SCAN, with Bader's analysis of the density", "program": "our DFT code", "known_error": "In our tests on over 100 crystals, our DFT code's and VASP's mean charges of an element differed by 0.01 e in the median, and by about 0.3 e at most, in perchlorates, where our DFT code's match a calculation with all the electrons."}, "notes": ["Sites are numbered by element in the order of the structure's list, and are given only where an element's atoms differ by 0.05 e or more.", "A Bader charge is not an oxidation state: in a salt it's usually smaller, and in an alloy it also counts how the atoms share the space.", "Our own script averages the atoms' charges, and gives any maximum of the density on a bond between two like atoms of a non-metal or metalloid to those atoms.", "Electrons between the atoms, as in an electride, count as an atom's unless the density has a maximum there.", "The remaining notes are on the crystal's structure and ground state.", "r²SCAN puts the magnetic metals Cr, Fe and Co too low in energy beside many of their compounds, so one that has been made can seem unstable, most of all where that element is among its competing phases.", "r²SCAN can give a metal moments that are too large, or that the real one lacks, and can choose the wrong order."], "caution": "The crystal's structure or ground state is in some doubt; see the notes after the results.", "structure": {"cell": {"a": 4.169, "c": 20.473}, "sites": [["Zr", "3a", 0, 0, 0], ["Co", "6c", 0, 0, 0.1279], ["Co", "6c", 0, 0, 0.3804], ["Ga", "3b", 0, 0, 0.5], ["Ga", "6c", 0, 0, 0.2497]], "relaxed_in": "r²SCAN", "starting_structure": "a calculated one from the Alexandria database"}, "values": {"mean_charges_e": {"Zr": 1.45, "Co": -0.46, "Ga": 0.14}, "charges_of_unlike_sites_e": {"Co1": -0.37, "Co2": -0.56, "Ga1": 0.29, "Ga2": 0.06}, "mean_basin_volumes_Å3": {"Zr": 12.3, "Co": 13.1, "Ga": 12.7}}, "ground_state": {"method": "r²SCAN", "program": "our DFT code", "energy_above_hull_meV_per_atom": 48, "magnetic_order": "antiferromagnetic"}, "repeats": [{"of": "Bader's analysis", "report": ["The program critic2 divided VASP's r²SCAN density of our DFT code's structure among the atoms by Bader's method.", "Bader charges, in e, as each element's mean: Zr +1.44, Co −0.47 and Ga +0.15.", "Where an element's atoms differ, their charges by site are: Co1 −0.38, Co2 −0.56, Ga1 +0.30 and Ga2 +0.07."]}], "notes_on_the_results": {"notes": ["The remaining notes are on the crystal's structure and ground state.", "In its magnetic order, a distortion strains the crystal by up to 2.5% and shifts atoms by up to 0.03 Å, which is averaged out in the structure that is given."]}, "run_times": {"this_property": ["Our DFT code, r²SCAN single point with Bader charges (16 atoms, 420 k-points, spin-polarised): 86 s on 16 vCPUs (AMD EPYC)."]}}